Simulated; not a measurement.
{"formula": "CdZnSe2", "space_group": "Pmn2_1", "property": "point defect", "of": {"defect": "Zn on Cd's site"}, "method": {"name": "r²SCAN+rVV10 supercell at one k-point, searched from several starting structures in PBEsol, corrected for its size, and set against HSE06's band edges", "program": "VASP 6.6.1, with our DFT code for the band edges and the permittivity, and pydefect 0.10.1 for the correction", "known_error": "This sort of defect wasn't checked systematically, but donors' levels deeper than 0.1 eV were 0.4 eV from measured ones on average, and anion vacancies' 0.6 eV; formation energies were 0.5 eV off for Schottky and Frenkel pairs, nearly all in halides, and a like calculation of neutral oxygen vacancies was 0.8 eV off."}, "notes": ["Charges from +2 to −2 were calculated, in a supercell of 48 atoms whose images lie 9.9 Å apart. There, at one mean-value k-point, away from Γ, VASP relaxed 16 defect structures with PBEsol, and then, with r²SCAN+rVV10, the best at each charge that the defect held. A relaxation stops, often at its first step in the second functional, once it is predicted to gain under 4 meV more in the first or 8 meV in the second, and that gain is counted. One that runs out of steps may have up to 50 meV left. The size correction (after Kumagai and Oba) uses a static permittivity of 9.4 to 9.8 by axis.", "An electron that might trap itself beside it wasn't sought. Only the nearest neighbours are listed, so longer bonds may be left out.", "The remaining notes are on the crystal's structure and ground state.", "The gap in r²SCAN+rVV10 is typically 20 to 30% too narrow, by our tests."], "caution": "Some of these results are doubtful; see the notes after them.", "structure": {"cell": {"a": 4.119, "b": 7.26, "c": 6.751}, "sites": [["Cd", "2a", 0, 0.0935, 0], ["Zn", "2a", 0, 0.4228, 0.4973], ["Se", "2a", 0, 0.1042, 0.6106], ["Se", "2a", 0, 0.4351, 0.1325]], "relaxed_in": "r²SCAN+rVV10", "starting_structure": "a calculated one from the Alexandria database"}, "values": {"host_band_gap_eV": 1.85, "stable_charges": [0], "transition_levels": [], "formation_energy_with_fermi_level_at_valence_band_top_eV": {"0": 0.0}, "formation_energy_with_fermi_level_in_mid_gap_eV": 0.0, "growth_for_these_energies": {"favours_the_defect": "most", "chemical_potentials_from_elements_at_0_K_eV": {"Zn": -0.2, "Cd": 0.0}, "in_equilibrium_with": ["the phases into which the crystal would decompose, in its place", "solid CdSe from the Materials Project", "solid ZnSe from the Materials Project"]}}, "ground_state": {"method": "r²SCAN+rVV10", "program": "our DFT code", "energy_above_hull_meV_per_atom": 17, "magnetic_order": "none"}, "notes_on_the_results": {"notes": ["Aligned by the mean electrostatic potential, HSE06's valence-band top lies 0.29 eV below r²SCAN+rVV10's, and its conduction-band bottom 0.25 eV above r²SCAN+rVV10's, whose gap is 1.31 eV with the supercell's settings. Unless it is said below, a deep level stays put while those edges move, so its depth changes by that edge's shift.", "The defect is neutral at every Fermi level, with no level in the gap.", "At a charge of 0, it has 4 Se at 2.46 to 2.49 Å, where Cd had 4 Se at 2.63 Å.", "These energies put the crystal 17 meV per atom above its competing phases of other formulas, which is within the functional's error, so it is taken as level with them, which narrows the chemical potentials' range or fixes them.", "With the Fermi level at the valence-band top, the formation energy is 1.26 eV at a charge of +2. By these runs that charge is never stable, and in a larger cell the defect may not keep it.", "The remaining notes are on the crystal's structure and ground state.", "Another structure of this formula, one built by analogy in space group I-42d, lies 13 meV per atom below the crystal."]}, "run_times": {"this_property": ["Our DFT code, r²SCAN single point, 2 runs (8 atoms): 6 s (54 k-points) and 13 s (180 k-points) on 4 vCPUs (AMD EPYC).", "Our DFT code, r²SCAN single point with band energies, 3 runs (8 atoms): from 7 s (54 k-points, bands at 4 k-points) to 16 s (108 k-points, bands at 4 k-points) on 4 vCPUs (AMD EPYC), summing to 36 s.", "Our DFT code, HSE06 single point (8 atoms, 108 k-points): 83 s on 16 vCPUs (AMD EPYC).", "Our DFT code, r²SCAN DFPT Γ-point phonons, permittivity and Born charges with their ground state (8 atoms, 128 k-points, further k-points of its own for the field's response): 2.5 min on 16 vCPUs (AMD EPYC).", "pydefect, finite-size charge corrections, 14 runs: 2 s each on 4 vCPUs (AMD EPYC), summing to 28 s.", "Its runs, timed or not, include those on the perfect crystal, and any on an element, but not those behind its hull of competing phases."]}}